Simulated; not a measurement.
{"formula": "FeSe2F2", "space_group": "Cmmm", "property": "Bader charges", "method": {"name": "r²SCAN+rVV10, with Bader's analysis of the density", "program": "our DFT code", "known_error": "In our tests on over 100 crystals, our DFT code's and VASP's mean charges of an element differed by 0.01 e in the median, and by about 0.3 e at most, in perchlorates, where our DFT code's match a calculation with all the electrons."}, "notes": ["A Bader charge is not an oxidation state: in a salt it's usually smaller, and in an alloy it also counts how the atoms share the space.", "Our own script averages the atoms' charges, and gives any maximum of the density on a bond between two like atoms of a non-metal or metalloid to those atoms.", "Electrons between the atoms, as in an electride, count as an atom's unless the density has a maximum there.", "The remaining notes are on the crystal's structure and ground state.", "Without a U, r²SCAN+rVV10 can turn an insulating oxide or halide with moments into a metal.", "r²SCAN+rVV10 can give a metal moments that are too large, or that the real one lacks, and can choose the wrong order."], "values": {"mean_charges_e": {"Fe": 1.61, "Se": -0.05, "F": -0.76}, "mean_basin_volumes_Å3": {"Fe": 12.5, "Se": 26.1, "F": 14.8}}, "structure": {"cell": {"a": 7.502, "b": 7.514, "c": 6.694}, "sites": [["Fe", "4e", 0.25, 0.25, 0], ["Se", "4h", 0.2348, 0, 0.5], ["Se", "4j", 0, 0.2326, 0.5], ["F", "4g", 0.1962, 0, 0], ["F", "4i", 0, 0.304, 0]], "relaxed_in": "r²SCAN+rVV10", "starting_structure": "a calculated one from the Alexandria database"}, "ground_state": {"method": "r²SCAN+rVV10", "program": "our DFT code", "energy_above_hull_meV_per_atom": 254, "magnetic_order": "antiferromagnetic"}, "notes_on_the_results": {"notes": ["The remaining notes are on the crystal's structure and ground state.", "The crystal's relaxation began in space group P4/mbm with 10 atoms in the primitive cell, and didn't keep that symmetry."]}, "run_times": {"this_property": ["Our DFT code, r²SCAN+rVV10 single point with Bader charges (10 atoms, 500 k-points, spin-polarised): 52 s on 16 vCPUs (AMD EPYC)."]}}